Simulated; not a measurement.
{"formula": "Y2Pd3Ge4", "space_group": "Cmce", "property": "optical response and colour of a metal", "method": {"name": "r²SCAN", "program": "dft", "known_error": "In our tests on 21 metals, its reflectance near 633 nm missed the measured one by 4 percentage points in the median, but by 19 to 28 in copper, TiN and AuAl₂, and in an earlier test by 38 in VN."}, "notes": ["The spectrum is that of independent particles, without local fields or spin–orbit coupling. The free electrons' damping isn't calculated, but taken as 0.1 eV. The transitions between bands are smeared by 0.1 eV, and their lifetimes, which would smooth peaks and dips, are left out.", "A reflectance is a flat surface's at normal incidence, and the colour is that of its mirror reflection in daylight. They and ε are means over polarisations. The film is free-standing and has that mean ε, and the sunlight is AM1.5G. The sphere is far smaller than the wavelength, and a value for a range is a mean over photon energy.", "The lowest plasmon is taken as the first energy at which ε₁ rises through zero with an ε₂ under 2, or under 5 if that zero is sharp. The strongest peak of energy loss can lie far higher. Over 8 eV ε₁ often grazes zero, so the plasmon can be many eV wide, and another zero could have counted. Its energy hasn't been tested against measurement."], "values": {"unscreened_plasma_energy_of_free_electrons_eV": 3.42, "least_unscreened_plasma_energy_over_polarisations_eV": 3.26, "polarisation_of_plasmon_and_onset": "none, as they are those of the mean ε", "lowest_plasmon_eV": 15.74, "interband_onset_eV": null, "reflectance_percent": {"450 nm": 49, "550 nm": 55, "633 nm": 59, "650 nm": 59}, "permittivity_at_633_nm": {"ε1": -5.3, "ε2": 20}, "interband_ε2": {"0.5 eV": 84, "0.75 eV": 56, "1 eV": 40, "1.25 eV": 32, "1.5 eV": 26, "2 eV": 19, "3 eV": 11, "5 eV": 8.7}, "plasmonic_quality_−ε1/ε2_at_633_nm": 0.26, "colour_CIELAB": {"L*": 79, "a*": 1, "b*": 6, "C*": 6}, "sunlight_absorbed_by_an_opaque_piece_percent": 40, "daylight_through_a_10_nm_film_percent": 26, "width_of_hyperbolic_range_eV": 0.0, "absorption_of_a_small_sphere_in_water_um2_per_um3": {"400 to 700 nm": 18, "700 to 1350 nm": 4.9}, "mean_interband_ε2_from_800_to_2500_nm": 44}, "structure": {"cell": {"a": 5.775, "b": 15.001, "c": 7.487}, "sites": [["Y", "8f", 0, 0.109, 0.4106], ["Pd", "4a", 0, 0, 0], ["Pd", "8e", 0.25, 0.275, 0.25], ["Ge", "8e", 0.25, 0.4425, 0.25], ["Ge", "8f", 0, 0.1808, 0.0289]], "relaxed_in": "r²SCAN", "starting_structure": "a calculated one from the Alexandria database"}, "ground_state": {"method": "r²SCAN", "program": "dft", "energy_above_hull_meV_per_atom": 61, "magnetic_order": "none"}, "notes_on_the_results": {"notes": ["The free electrons' plasma energy is 3.42 eV (3.5 along a, 3.5 along b and 3.3 along c). The mean ε₁ first rises through zero at 4.08 eV, but with an ε₂ of 8.8 that is too damped to count as a plasmon. The lowest zero that is sharp, or has little loss, is the plasmon at 15.74 eV.", "The mean ε₂ of the transitions between bands is already over 1 at 0.3 eV, the lowest energy that is looked at, so no onset is given. A clear window, in which it stays under 1 just above the plasmon, is looked for only where the plasmon lies under 5 eV.", "The absorption of a small sphere of it in water has no strong, clear peak between 0.5 and 5 eV, but rises to 54 μm² per μm³ by 5 eV. The sphere's plasmon needs ε₁ near −3.5 and a small ε₂.", "From 3.52 eV to 5.90 eV, ε₁ is negative for one polarisation and positive for another, and that is the widest of several such stretches. But to count as hyperbolic it has to be larger in size than ε₂ in both, and no such range is 0.05 eV wide. Within that stretch it comes nearest at 5.41 eV, where ε is −1.1 + 8.1i along a, 1.3 + 7.8i along b and −1.4 + 8.8i along c."]}, "run_times": {"this_property": ["r²SCAN single point with independent-particle optics (18 atoms, 192 k-points, 96-point k-mesh for the optics, 279 bands, k·p interpolation between the k-points): 96 s on 16 vCPUs (Intel Xeon)."]}}